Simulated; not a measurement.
{"formula": "Sr2BiAlSe5", "space_group": "Cmc2_1", "property": "phonon spectrum", "method": {"name": "harmonic phonons by finite displacements in r²SCAN+rVV10", "program": "The DFT code for the forces and phonopy 4.13 for the dynamical matrices, with our own scripts for the force constants, their interpolation and the sums", "known_error": "In our tests of r²SCAN on insulators without moments, the highest optical frequency at Γ, without any longitudinal shift, was typically 1.3% from the measured one (91 crystals) and the entropy at 298 K 1.2% (62), with nine in ten within about 6 and 4%, but one soft polar mode was 30% too low. Those tests had phonopy's usual interpolation, and not this one, which hasn't been tested against measurement. It's least sure for the softest sound waves, which it can make too stiff or too soft, and so for the displacements, above all in layers, chains or molecules."}, "notes": ["The force constants are from frozen waves at 6 distinct wavevectors, on a superlattice that is at least 8 Å across.", "The LO–TO splitting is from Born charges and ε∞ found by perturbation theory with r²SCAN.", "The optical frequencies at Γ are without the shift of the longitudinal modes.", "On a superlattice under 10 Å across the displacements may be off by 5% or more, since it has few of the long waves on which they rest.", "The sums over the modes are given whether or not the crystal survives to each temperature, and leave out anharmonicity and thermal expansion.", "An instability between the calculated wavevectors could be missed, as could a weak one to a uniform strain.", "The Debye temperature is that of a Debye spectrum with the same mean frequency, and can lie far from the usual one, which rests on the sound waves.", "Wavevectors q are in the reciprocal axes of the conventional cell. After ≡ comes the shortest equivalent one.", "The vibrations are calculated without spin–orbit coupling, which can shift them with such heavy atoms.", "The remaining notes are on the crystal's structure and ground state.", "Without spin–orbit coupling, the gap in r²SCAN+rVV10 of a compound of Pb, Bi or Po can be far wider than the real one, as it is in PbTe and Bi₂Te₃.", "With spin–orbit coupling a gap in r²SCAN+rVV10 is usually too narrow, so it needn't be nearer the real one than the gap without."], "values": {"has_imaginary_modes": false, "highest_frequency_cm-1": 411, "optical_frequencies_at_gamma_cm-1": [26, 42, 46, 46, 56, 56, 66, 66, 69, 69, 70, 77, 79, 85, 85, 88, 88, 96, 98, 101, 102, 112, 116, 117, 120, 122, 126, 126, 130, 132, 135, 137, 140, 143, 144, 149, 149, 157, 160, 167, 175, 175, 179, 187, 189, 281, 282, 339, 347, 399, 410], "highest_longitudinal_frequency_at_gamma_cm-1": 411, "frequencies_at_zone_boundary_cm-1": {"q = (0, 0, 1/2)": [22, 22, 31, 31, 41, 41, 46, 46, 57, 57, 65, 65, 78, 78, 78, 78, 87, 87, 88, 88, 97, 97, 100, 100, 116, 116, 122, 122, 123, 123, 127, 127, 134, 134, 139, 139, 145, 145, 153, 153, 163, 163, 175, 175, 181, 181, 189, 189, 281, 281, 342, 342, 408, 408], "q = (1, 0, 0) ≡ (0, 1, 0)": [25, 31, 35, 38, 39, 46, 47, 47, 60, 63, 66, 67, 70, 75, 76, 80, 82, 86, 91, 93, 93, 97, 97, 100, 113, 115, 117, 120, 123, 127, 128, 134, 136, 137, 140, 141, 144, 144, 152, 156, 162, 164, 165, 175, 184, 186, 188, 190, 281, 282, 347, 352, 398, 409], "q = (1, 0, 1/2) ≡ (0, 1, 1/2)": [26, 26, 41, 41, 41, 41, 51, 51, 60, 60, 67, 67, 76, 76, 77, 77, 85, 85, 89, 89, 91, 91, 97, 97, 116, 116, 122, 122, 123, 123, 126, 126, 134, 134, 144, 144, 148, 148, 152, 152, 163, 163, 172, 172, 185, 185, 189, 189, 281, 281, 346, 346, 404, 404], "q = (1/2, 1/2, 0)": [50, 53, 55, 55, 60, 62, 65, 69, 70, 72, 81, 82, 86, 90, 92, 92, 96, 96, 100, 102, 104, 106, 109, 112, 115, 117, 117, 119, 129, 136, 137, 138, 143, 144, 148, 148, 151, 151, 152, 156, 156, 159, 160, 164, 172, 172, 191, 194, 319, 319, 324, 331, 380, 382], "q = (1/2, 1/2, 1/2)": [51, 51, 55, 55, 61, 61, 67, 67, 69, 69, 83, 83, 88, 88, 92, 92, 95, 95, 99, 99, 103, 103, 110, 110, 116, 116, 123, 123, 132, 132, 136, 136, 146, 146, 148, 148, 151, 151, 153, 153, 157, 157, 162, 162, 172, 172, 192, 192, 319, 319, 328, 328, 381, 381]}, "dispersion_cm-1": {"(ζ, 0, 0)": {"ζ = 0": [0, 0, 0, 26, 42, 46, 46, 56, 58, 66, 66, 69, 69, 70, 79, 85, 85, 85, 88, 96, 98, 101, 102, 107, 112, 116, 117, 120, 122, 126, 126, 130, 132, 135, 137, 140, 143, 149, 149, 157, 160, 167, 175, 175, 177, 179, 187, 189, 281, 305, 339, 347, 399, 410], "ζ = 1/2*": [50, 52, 55, 56, 59, 60, 66, 70, 70, 71, 81, 83, 86, 89, 90, 93, 96, 96, 100, 102, 104, 106, 108, 112, 115, 117, 118, 119, 130, 136, 137, 137, 143, 144, 148, 149, 150, 151, 152, 154, 158, 159, 160, 164, 172, 172, 191, 194, 319, 319, 324, 331, 380, 382], "ζ = 1": [25, 31, 35, 38, 39, 46, 47, 47, 60, 63, 66, 67, 70, 75, 76, 80, 82, 86, 91, 93, 93, 97, 97, 100, 113, 115, 117, 120, 123, 127, 128, 134, 136, 137, 140, 141, 144, 144, 152, 156, 162, 164, 165, 175, 184, 186, 188, 190, 281, 282, 347, 352, 398, 409]}, "(0, ζ, 0)": {"ζ = 0": [0, 0, 0, 26, 42, 46, 46, 57, 65, 66, 66, 69, 69, 70, 77, 79, 85, 85, 88, 95, 97, 99, 101, 102, 112, 116, 117, 121, 122, 126, 126, 131, 132, 137, 140, 142, 143, 144, 149, 157, 160, 164, 168, 175, 179, 186, 189, 190, 281, 282, 347, 352, 399, 411], "ζ = 1/2*": [16, 20, 29, 33, 40, 43, 48, 52, 59, 64, 66, 69, 70, 77, 78, 80, 83, 85, 89, 91, 94, 98, 101, 101, 112, 117, 118, 120, 121, 126, 127, 133, 136, 137, 139, 141, 143, 144, 150, 157, 161, 164, 167, 175, 182, 187, 188, 190, 281, 282, 347, 352, 399, 410], "ζ = 1": [25, 31, 35, 38, 39, 46, 47, 47, 60, 63, 66, 67, 70, 75, 76, 80, 82, 86, 91, 93, 93, 97, 97, 100, 113, 115, 117, 120, 123, 127, 128, 134, 136, 137, 140, 141, 144, 144, 152, 156, 162, 164, 165, 175, 184, 186, 188, 190, 281, 282, 347, 352, 398, 409]}, "(0, 0, ζ)": {"ζ = 0": [0, 0, 0, 27, 42, 46, 46, 56, 57, 66, 66, 69, 69, 76, 77, 83, 85, 85, 88, 88, 96, 99, 102, 102, 112, 116, 117, 120, 124, 126, 130, 130, 132, 135, 140, 140, 143, 144, 149, 157, 159, 167, 175, 175, 179, 182, 187, 191, 281, 282, 339, 347, 407, 410], "ζ = 1/4*": [12, 17, 21, 27, 40, 45, 47, 53, 56, 60, 65, 68, 75, 75, 77, 83, 84, 85, 88, 89, 97, 97, 100, 102, 113, 117, 119, 122, 123, 126, 127, 129, 132, 138, 138, 140, 144, 144, 150, 156, 160, 166, 174, 175, 180, 182, 188, 191, 281, 282, 340, 346, 407, 409], "ζ = 1/2": [22, 22, 31, 31, 41, 41, 46, 46, 57, 57, 65, 65, 78, 78, 78, 78, 87, 87, 88, 88, 97, 97, 100, 100, 116, 116, 122, 122, 123, 123, 127, 127, 134, 134, 139, 139, 145, 145, 153, 153, 163, 163, 175, 175, 181, 181, 189, 189, 281, 281, 342, 342, 408, 408]}}, "density_of_states": {"bin_width_cm-1": 25, "percent_of_modes": [0, 6, 14, 17, 16, 17, 13, 5, 0, 0, 0, 1, 3, 3, 0, 3, 1]}, "mean_frequency_cm-1": 138, "mean_frequency_by_element_cm-1": {"Sr": 104, "Bi": 81, "Al": 303, "Se": 129}, "debye_temperature_of_the_mean_frequency_K": 264, "widest_gap_cm-1": 87, "branch_groups": [{"branches": 48, "range_cm-1": [0, 194], "kinetic_energy_percent": {"Se": 60, "Sr": 25, "Bi": 12}}, {"branches": 4, "range_cm-1": [281, 352], "kinetic_energy_percent": {"Al": 83, "Se": 16}}, {"branches": 2, "range_cm-1": [380, 411], "kinetic_energy_percent": {"Al": 83, "Se": 17}}], "zero_point_energy_meV_per_atom": 25.6, "vibrational_free_energy_meV_per_atom": {"50 K": 25, "100 K": 19, "200 K": -6, "298 K": -42, "600 K": -196, "1000 K": -460}, "vibrational_entropy_J_per_K_mol_atoms": {"50 K": 6.0, "100 K": 16.1, "200 K": 30.5, "298 K": 39.8, "600 K": 56.8, "1000 K": 69.4}, "isochoric_heat_capacity_J_per_K_mol_atoms": {"50 K": 10.6, "100 K": 18.2, "200 K": 22.6, "298 K": 23.8, "600 K": 24.6, "1000 K": 24.8}, "isochoric_specific_heat_at_298_K_J_per_g_K": 0.266, "mean_on_site_force_constant_N_per_m": {"Sr": 63, "Bi": 106, "Al": 162, "Se": 92}, "rms_displacement_along_one_axis_at_298_K_Å": {"Sr": 0.115, "Bi": 0.103, "Al": 0.102, "Se": 0.105}, "rms_displacement_along_one_axis_at_0_K_Å": {"Sr": 0.047, "Bi": 0.036, "Al": 0.053, "Se": 0.045}, "rms_displacement_by_axis_at_298_K_Å": {"Sr": {"a": 0.094, "b": 0.13, "c": 0.118}, "Bi": {"a": 0.093, "b": 0.105, "c": 0.111}, "Al": {"a": 0.093, "b": 0.106, "c": 0.105}, "Se": {"a": 0.097, "b": 0.111, "c": 0.108}}}, "structure": {"cell": {"a": 4.112, "b": 18.415, "c": 12.969}, "sites": [["Sr", "4a", 0, 0.1129, 0], ["Sr", "4a", 0, 0.1247, 0.3527], ["Bi", "4a", 0, 0.2046, 0.6494], ["Al", "4a", 0, 0.4468, 0.2618], ["Se", "4a", 0, 0.0301, 0.6619], ["Se", "4a", 0, 0.2869, 0.996], ["Se", "4a", 0, 0.3215, 0.3155], ["Se", "4a", 0, 0.3527, 0.6745], ["Se", "4a", 0, 0.4931, 0.9207]], "relaxed_in": "r²SCAN+rVV10", "starting_structure": "a calculated one from the Alexandria database"}, "ground_state": {"method": "r²SCAN+rVV10", "program": "dft", "energy_above_hull_meV_per_atom": 3, "magnetic_order": "none"}, "notes_on_the_results": {"notes": ["For the interpolation, each force constant, apart from the dipoles' part, which is summed by Ewald's method, is shared among its pair's periodic images, with weights that fall as the seventh power of their distance, and the shares are then adjusted to meet Born and Huang's conditions of rotational invariance and zero stress. That leaves the modes at the superlattice's own wavevectors as they were calculated.", "The zone's boundary is listed only where a wave doubles the cell. The softest mode there has 50% of its kinetic energy on Se, 29% on Bi and 18% on Sr, and moves the atoms mostly along b. Se moves furthest.", "The dispersion's lines are in the reciprocal axes of the conventional cell, and run from Γ up to the wave that doubles the primitive cell. A point with * is interpolated, which is least sure for the lowest branches, and can make a real mode imaginary, or an imaginary one real. At ζ = 0 the longitudinal modes have their shift for that direction. On a superlattice under 10 Å across, a low mode with * can be off by half or more, as one was in our test of HfVGe."]}, "run_times": {"this_property": ["r²SCAN+rVV10 single point, 145 runs: from 11 s (18 atoms, 64 k-points) to 2.8 min (36 atoms, 32 k-points) on 16 vCPUs, summing to 2.4 h.", "r²SCAN DFPT permittivity and Born charges with their ground state (18 atoms, 40 k-points, further k-points of its own for the field's response): 52 s on 16 vCPUs (AMD EPYC).", "phonopy, phonon spectrum and thermal properties from given force constants (18 atoms): 3 s on 4 vCPUs (AMD EPYC).", "phonopy, phonon spectrum and thermal properties from given force constants (18 atoms): 18 s on 1 vCPU (Intel Xeon).", "phonopy, phonon density of states from given force constants (18 atoms): 5 s on 1 vCPU (Intel Xeon).", "phonopy, phonon dispersion from given force constants (18 atoms): 1 s on 1 vCPU (Intel Xeon).", "Together these used 39 vCPU-hours."]}}